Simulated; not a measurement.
{"formula": "HgIn2SnBr4", "space_group": "C2/m", "property": "spin–orbit splittings at the band edges", "method": {"name": "r²SCAN with spin–orbit coupling", "program": "dft", "known_error": "In our tests on 11 semiconductors with no atom heavier than tellurium, r²SCAN's split-off energies were typically 5% under the measured ones (in Carrier and Wei, arXiv:cond-mat/0403409), while its gaps are usually too narrow, and its spin splittings have had only one test against measurement (Sakano et al., arXiv:1205.3005)."}, "notes": ["The bands, and so the gap, were made self-consistent with spin–orbit coupling, with no atom moved.", "The crystal has an inversion, which with time reversal keeps every level twofold, so no band's spins are split.", "Coordinates of k are in the reciprocal axes of the conventional cell."], "caution": "The crystal's structure or ground state is in some doubt; see the notes after the results.", "values": {"r²SCAN_gap_without_the_coupling_eV": 1.1, "r²SCAN_gap_with_the_coupling_eV": 1.03, "valence_top_at": "Γ", "conduction_bottom_at": "near k = (0.5, 0.49, −0.49)", "valence_spin_splitting_meV": 0, "valence_spin_splitting_coefficient_α_eV_Å": 0, "conduction_spin_splitting_meV": 0, "conduction_spin_splitting_coefficient_α_eV_Å": 0}, "structure": {"cell": {"a": 12.961, "b": 4.463, "c": 9.356, "beta": 112.76}, "sites": [["Hg", "2a", 0, 0, 0], ["In", "4i", 0.3219, 0, 0.81], ["Sn", "2d", 0, 0.5, 0.5], ["Br", "4i", 0.1268, 0, 0.4329], ["Br", "4i", 0.3409, 0, 0.174]], "relaxed_in": "r²SCAN+rVV10", "starting_structure": "a calculated one from the Alexandria database"}, "ground_state": {"method": "r²SCAN+rVV10", "program": "dft", "energy_above_hull_meV_per_atom": 31, "magnetic_order": "none"}, "notes_on_the_results": {"notes": ["Without the coupling, neither edge is a threefold level that lies clear of the other bands, so no split-off energy is given.", "The remaining notes are on the crystal's structure and ground state.", "At its size, the gap in r²SCAN+rVV10 is typically 20 to 40% too narrow, by our tests, and can be under half the real one."]}, "run_times": {"this_property": ["r²SCAN single point, 2 runs (8 atoms): 8 s (36 k-points) and 27 s (180 k-points) on 4 vCPUs (Intel Xeon).", "r²SCAN single point with band energies, 2 runs (8 atoms, 36 k-points): 16 s (bands at 38 k-points) and 26 s (bands at 90 k-points) on 4 vCPUs (Intel Xeon).", "r²SCAN+SOC single point with band energies (8 atoms, 36 k-points, with a search for the band edges over many further k-points): 7 s on 16 vCPUs (AMD EPYC).", "Together these used 7.0 vCPU-minutes."]}}